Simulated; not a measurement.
{"material": "amorphous Ca₀.₇Hf₀.₃O₁.₃ on GaN", "family": "amorphous insulators on GaN and silicon carbide", "design": {"channel": "GaN", "host": "Ca", "guest": "Hf", "share": 0.3, "nitrogen": 0}, "what": "one periodic stack of amorphous Ca₀.₇Hf₀.₃O₁.₃ and GaN(0001), with two interfaces", "formula": "Ca35Ga120Hf15H18N120O74", "method": "Quenched from the melt with the learned potential PET-MAD, and partly relaxed in r²SCAN with the channel's inner planes held. The barriers use this stack's line-up, HSE06 edges for the channel, and dielectric-dependent PBE0 edges for the vibrating glass. The channel is two mirrored halves, whose backs are capped with hydrogen and face each other across a gap.", "check_against_measurements": {"summary": "Barriers for holes were compared with 18 photoemission values from three groups, mostly of simple oxides on GaN. A change of insulator within one group's values was 0.63 eV off, against 1.03 eV for predicting no change, but among the metal oxides alone it was hardly better than predicting no change. Barriers for electrons failed the same check (1.6 eV off, no better than no change), and oxynitrides, the interface's own dipole and the other properties are unchecked.", "properties": {"barrier for holes": {"bar": "missed, with an error in a change of 0.63 eV, where 0.5 was allowed and predicting no change gives 1.03", "least_change_taken_as_resolved": "0.65 eV"}}, "failed": {"barrier for electrons": "an error in a change of 1.63 eV, against a bar of 0.50 and 1.60 for predicting no change"}}, "known_limit": "Against 12 measured cases on GaN and SiC, ten of this method's conduction edges were within about 0.8 eV, as often high as low. MgO's was about 3 eV too low, and that of an oxide of Al and Ti 1.5 eV too high. So a change in the barrier for electrons between insulators was no better than predicting none.", "caveats": ["By our own rule, a cell is partly crystallised if its cations' strongest Bragg peak is over half a perfect crystal's. Glassy ones have 0.15 to 0.4 of it, and some lie between.", "The hybrid's gaps of these glasses can miss those of real films by about 2 eV either way. Silica's is 9.9 eV against a measured 8.9 (Afanas'ev and Stesmans, 2000), and MgO's barriers on GaN are 2.3 eV for holes and 0.1 for electrons, against a measured 1.2 and 2.8 (Supardan and colleagues, 2019)."], "quench_ps": 13.8, "partly_crystallised": false, "strongest_bragg_peak_of_the_cations": 0.243, "barriers_ev": {"electrons": 1.629, "holes": 0.757}, "r2scan_gap_at_one_k_point_ev": 1.918, "largest_force_left_ev_angstrom": 0.07, "structure_from_learned_potential": {"lattice_angstrom": [[9.567, 5.524, 0.0], [-9.567, 5.524, 0.0], [0.0, 0.0, 50.868]], "sites_fractional": [["Ga", 0.9965, 0.4971, 0.5521], ["Ga", 0.1658, 0.8296, 0.5513], ["Ga", 0.9998, 0.0009, 0.5529], ["Ga", 0.1653, 0.3317, 0.5526], ["Ga", 0.3254, 0.6595, 0.5482], ["Ga", 0.3335, 0.1679, 0.5544], ["Ga", 0.4983, 0.5001, 0.5516], ["Ga", 0.6675, 0.834, 0.5511], ["Ga", 0.4987, 0.9984, 0.5433], ["Ga", 0.6632, 0.3331, 0.5548], ["Ga", 0.8281, 0.6626, 0.5521], ["Ga", 0.8351, 0.1661, 0.5525], ["N", 0.1608, 0.6632, 0.5379], ["N", 0.3314, 0.0001, 0.5391], ["N", 0.1678, 0.1656, 0.5397], ["N", 0.3306, 0.4951, 0.5381], ["N", 0.497, 0.8298, 0.538], ["N", 0.4988, 0.3326, 0.54], ["N", 0.664, 0.6668, 0.5386], ["N", 0.8325, 0.9998, 0.5391], ["N", 0.6667, 0.1671, 0.5396], ["N", 0.8293, 0.4949, 0.5396], ["N", 0.9994, 0.8322, 0.5397], ["N", 0.9986, 0.3323, 0.539], ["Ga", 0.1647, 0.6658, 0.5], ["Ga", 0.3305, 0.0005, 0.4999], ["Ga", 0.1669, 0.1666, 0.5014], ["Ga", 0.3328, 0.4977, 0.5002], ["Ga", 0.5002, 0.8312, 0.4992], ["Ga", 0.5, 0.333, 0.5015], ["Ga", 0.6665, 0.6662, 0.5006], ["Ga", 0.834, 0.0004, 0.5008], ["Ga", 0.6699, 0.1702, 0.5002], ["Ga", 0.8329, 0.4993, 0.5012], ["Ga", 0.9992, 0.8332, 0.5012], ["Ga", 0.0006, 0.3338, 0.5009], ["N", 0.0, 0.5, 0.4879], ["N", 0.1667, 0.8333, 0.4879], ["N", 0.0, 0.0, 0.4879], ["N", 0.1667, 0.3333, 0.4879], ["N", 0.3333, 0.6667, 0.4879], ["N", 0.3333, 0.1667, 0.4879], ["N", 0.5, 0.5, 0.4879], ["N", 0.6667, 0.8333, 0.4879], ["N", 0.5, 0.0, 0.4879], ["N", 0.6667, 0.3333, 0.4879], ["N", 0.8333, 0.6667, 0.4879], ["N", 0.8333, 0.1667, 0.4879], ["Ga", 0.0, 0.5, 0.4495], ["Ga", 0.1667, 0.8333, 0.4495], ["Ga", 0.0, 0.0, 0.4495], ["Ga", 0.1667, 0.3333, 0.4495], ["Ga", 0.3333, 0.6667, 0.4495], ["Ga", 0.3333, 0.1667, 0.4495], ["Ga", 0.5, 0.5, 0.4495], ["Ga", 0.6667, 0.8333, 0.4495], ["Ga", 0.5, 0.0, 0.4495], ["Ga", 0.6667, 0.3333, 0.4495], ["Ga", 0.8333, 0.6667, 0.4495], ["Ga", 0.8333, 0.1667, 0.4495], ["N", 0.1667, 0.6667, 0.4369], ["N", 0.3333, 1.0, 0.4369], ["N", 0.1667, 0.1667, 0.4369], ["N", 0.3333, 0.5, 0.4369], ["N", 0.5, 0.8333, 0.4369], ["N", 0.5, 0.3333, 0.4369], ["N", 0.6667, 0.6667, 0.4369], ["N", 0.8333, 1.0, 0.4369], ["N", 0.6667, 0.1667, 0.4369], ["N", 0.8333, 0.5, 0.4369], ["N", 0.0, 0.8333, 0.4369], ["N", 1.0, 0.3333, 0.4369], ["Ga", 0.1667, 0.6667, 0.3984], ["Ga", 0.3333, 1.0, 0.3984], ["Ga", 0.1667, 0.1667, 0.3984], ["Ga", 0.3333, 0.5, 0.3984], ["Ga", 0.5, 0.8333, 0.3984], ["Ga", 0.5, 0.3333, 0.3984], ["Ga", 0.6667, 0.6667, 0.3984], ["Ga", 0.8333, 1.0, 0.3984], ["Ga", 0.6667, 0.1667, 0.3984], ["Ga", 0.8333, 0.5, 0.3984], ["Ga", 0.0, 0.8333, 0.3984], ["Ga", 1.0, 0.3333, 0.3984], ["N", 0.0, 0.5, 0.3858], ["N", 0.1667, 0.8333, 0.3858], ["N", 0.0, 0.0, 0.3858], ["N", 0.1667, 0.3333, 0.3858], ["N", 0.3333, 0.6667, 0.3858], ["N", 0.3333, 0.1667, 0.3858], ["N", 0.5, 0.5, 0.3858], ["N", 0.6667, 0.8333, 0.3858], ["N", 0.5, 0.0, 0.3858], ["N", 0.6667, 0.3333, 0.3858], ["N", 0.8333, 0.6667, 0.3858], ["N", 0.8333, 0.1667, 0.3858], ["Ga", 0.0, 0.5, 0.3473], ["Ga", 0.1667, 0.8333, 0.3473], ["Ga", 0.0, 0.0, 0.3473], ["Ga", 0.1667, 0.3333, 0.3473], ["Ga", 0.3333, 0.6667, 0.3473], ["Ga", 0.3333, 0.1667, 0.3473], ["Ga", 0.5, 0.5, 0.3473], ["Ga", 0.6667, 0.8333, 0.3473], ["Ga", 0.5, 0.0, 0.3473], ["Ga", 0.6667, 0.3333, 0.3473], ["Ga", 0.8333, 0.6667, 0.3473], ["Ga", 0.8333, 0.1667, 0.3473], ["N", 0.1667, 0.6667, 0.3348], ["N", 0.3333, 1.0, 0.3348], ["N", 0.1667, 0.1667, 0.3348], ["N", 0.3333, 0.5, 0.3348], ["N", 0.5, 0.8333, 0.3348], ["N", 0.5, 0.3333, 0.3348], ["N", 0.6667, 0.6667, 0.3348], ["N", 0.8333, 1.0, 0.3348], ["N", 0.6667, 0.1667, 0.3348], ["N", 0.8333, 0.5, 0.3348], ["N", 0.0, 0.8333, 0.3348], ["N", 1.0, 0.3333, 0.3348], ["H", 0.3333, 1.0, 0.3147], ["H", 0.1667, 0.1667, 0.3147], ["H", 0.3333, 0.5, 0.3147], ["H", 0.5, 0.8333, 0.3147], ["H", 0.6667, 0.6667, 0.3147], ["H", 0.6667, 0.1667, 0.3147], ["H", 0.8333, 0.5, 0.3147], ["H", 0.0, 0.8333, 0.3147], ["H", 1.0, 0.3333, 0.3147], ["Ga", 0.0082, 0.5037, 0.9979], ["Ga", 0.17, 0.8338, 0.998], ["Ga", 0.0031, 0.0021, 0.0003], ["Ga", 0.1676, 0.3329, 0.0066], ["Ga", 0.3394, 0.6706, 0.9993], ["Ga", 0.3409, 0.1669, 0.9996], ["Ga", 0.4967, 0.4955, 0.9974], ["Ga", 0.6732, 0.8358, 0.9997], ["Ga", 0.5014, 0.0016, 0.9986], ["Ga", 0.6681, 0.3364, 0.9992], ["Ga", 0.8359, 0.6664, 0.0062], ["Ga", 0.8313, 0.1625, 0.0006], ["N", 0.1715, 0.6684, 0.0122], ["N", 0.3345, 0.9985, 0.0125], ["N", 0.1723, 0.1673, 0.0127], ["N", 0.3353, 0.5014, 0.0125], ["N", 0.5063, 0.8358, 0.0125], ["N", 0.5027, 0.3362, 0.0129], ["N", 0.6651, 0.6633, 0.0115], ["N", 0.8367, 0.9993, 0.0136], ["N", 0.6671, 0.1692, 0.0122], ["N", 0.8395, 0.5005, 0.0124], ["N", 0.0027, 0.8348, 0.0127], ["N", 0.9997, 0.3328, 0.0127], ["Ga", 0.1675, 0.6672, 0.0503], ["Ga", 0.3339, 0.9995, 0.0505], ["Ga", 0.1679, 0.1654, 0.0516], ["Ga", 0.3356, 0.5023, 0.0514], ["Ga", 0.5009, 0.8344, 0.0506], ["Ga", 0.5004, 0.3338, 0.0507], ["Ga", 0.6647, 0.6662, 0.0511], ["Ga", 0.8334, 0.9997, 0.0513], ["Ga", 0.6657, 0.1664, 0.0506], ["Ga", 0.834, 0.498, 0.0513], ["Ga", 0.0024, 0.8349, 0.0515], ["Ga", 0.9983, 0.3334, 0.0515], ["N", 0.0, 0.5, 0.0636], ["N", 0.1667, 0.8333, 0.0636], ["N", 0.0, 0.0, 0.0636], ["N", 0.1667, 0.3333, 0.0636], ["N", 0.3333, 0.6667, 0.0636], ["N", 0.3333, 0.1667, 0.0636], ["N", 0.5, 0.5, 0.0636], ["N", 0.6667, 0.8333, 0.0636], ["N", 0.5, 0.0, 0.0636], ["N", 0.6667, 0.3333, 0.0636], ["N", 0.8333, 0.6667, 0.0636], ["N", 0.8333, 0.1667, 0.0636], ["Ga", 0.0, 0.5, 0.1021], ["Ga", 0.1667, 0.8333, 0.1021], ["Ga", 0.0, 0.0, 0.1021], ["Ga", 0.1667, 0.3333, 0.1021], ["Ga", 0.3333, 0.6667, 0.1021], ["Ga", 0.3333, 0.1667, 0.1021], ["Ga", 0.5, 0.5, 0.1021], ["Ga", 0.6667, 0.8333, 0.1021], ["Ga", 0.5, 0.0, 0.1021], ["Ga", 0.6667, 0.3333, 0.1021], ["Ga", 0.8333, 0.6667, 0.1021], ["Ga", 0.8333, 0.1667, 0.1021], ["N", 0.1667, 0.6667, 0.1147], ["N", 0.3333, 1.0, 0.1147], ["N", 0.1667, 0.1667, 0.1147], ["N", 0.3333, 0.5, 0.1147], ["N", 0.5, 0.8333, 0.1147], ["N", 0.5, 0.3333, 0.1147], ["N", 0.6667, 0.6667, 0.1147], ["N", 0.8333, 1.0, 0.1147], ["N", 0.6667, 0.1667, 0.1147], ["N", 0.8333, 0.5, 0.1147], ["N", 0.0, 0.8333, 0.1147], ["N", 1.0, 0.3333, 0.1147], ["Ga", 0.1667, 0.6667, 0.1532], ["Ga", 0.3333, 1.0, 0.1532], ["Ga", 0.1667, 0.1667, 0.1532], ["Ga", 0.3333, 0.5, 0.1532], ["Ga", 0.5, 0.8333, 0.1532], ["Ga", 0.5, 0.3333, 0.1532], ["Ga", 0.6667, 0.6667, 0.1532], ["Ga", 0.8333, 1.0, 0.1532], ["Ga", 0.6667, 0.1667, 0.1532], ["Ga", 0.8333, 0.5, 0.1532], ["Ga", 0.0, 0.8333, 0.1532], ["Ga", 1.0, 0.3333, 0.1532], ["N", 0.0, 0.5, 0.1658], ["N", 0.1667, 0.8333, 0.1658], ["N", 0.0, 0.0, 0.1658], ["N", 0.1667, 0.3333, 0.1658], ["N", 0.3333, 0.6667, 0.1658], ["N", 0.3333, 0.1667, 0.1658], ["N", 0.5, 0.5, 0.1658], ["N", 0.6667, 0.8333, 0.1658], ["N", 0.5, 0.0, 0.1658], ["N", 0.6667, 0.3333, 0.1658], ["N", 0.8333, 0.6667, 0.1658], ["N", 0.8333, 0.1667, 0.1658], ["Ga", 0.0, 0.5, 0.2042], ["Ga", 0.1667, 0.8333, 0.2042], ["Ga", 0.0, 0.0, 0.2042], ["Ga", 0.1667, 0.3333, 0.2042], ["Ga", 0.3333, 0.6667, 0.2042], ["Ga", 0.3333, 0.1667, 0.2042], ["Ga", 0.5, 0.5, 0.2042], ["Ga", 0.6667, 0.8333, 0.2042], ["Ga", 0.5, 0.0, 0.2042], ["Ga", 0.6667, 0.3333, 0.2042], ["Ga", 0.8333, 0.6667, 0.2042], ["Ga", 0.8333, 0.1667, 0.2042], ["N", 0.1667, 0.6667, 0.2168], ["N", 0.3333, 1.0, 0.2168], ["N", 0.1667, 0.1667, 0.2168], ["N", 0.3333, 0.5, 0.2168], ["N", 0.5, 0.8333, 0.2168], ["N", 0.5, 0.3333, 0.2168], ["N", 0.6667, 0.6667, 0.2168], ["N", 0.8333, 1.0, 0.2168], ["N", 0.6667, 0.1667, 0.2168], ["N", 0.8333, 0.5, 0.2168], ["N", 0.0, 0.8333, 0.2168], ["N", 1.0, 0.3333, 0.2168], ["H", 0.3333, 1.0, 0.2369], ["H", 0.1667, 0.1667, 0.2369], ["H", 0.3333, 0.5, 0.2369], ["H", 0.5, 0.8333, 0.2369], ["H", 0.6667, 0.6667, 0.2369], ["H", 0.6667, 0.1667, 0.2369], ["H", 0.8333, 0.5, 0.2369], ["H", 0.0, 0.8333, 0.2369], ["H", 1.0, 0.3333, 0.2369], ["O", 0.8634, 0.8045, 0.6467], ["O", 0.0663, 0.9538, 0.6939], ["O", 0.3212, 0.3027, 0.6471], ["Ca", 0.6733, 0.5783, 0.8374], ["O", 0.4528, 0.4464, 0.8129], ["Ca", 0.2794, 0.4624, 0.6654], ["O", 0.0455, 0.1015, 0.8149], ["O", 0.0073, 0.4993, 0.589], ["O", 0.5019, 0.9861, 0.9627], ["O", 0.9977, 0.1304, 0.7287], ["Ca", 0.169, 0.1647, 0.6148], ["O", 0.2447, 0.9234, 0.8969], ["O", 0.1571, 0.8299, 0.9629], ["Hf", 0.5295, 0.8502, 0.9442], ["O", 0.1489, 0.4955, 0.6332], ["Ca", 0.6638, 0.1479, 0.6152], ["O", 0.5028, 0.1578, 0.644], ["O", 0.3127, 0.6457, 0.5841], ["O", 0.5878, 0.2703, 0.9127], ["O", 0.6948, 0.6297, 0.7207], ["O", 0.6839, 0.0068, 0.6437], ["O", 0.4512, 0.6334, 0.6928], ["O", 0.9932, 0.9987, 0.5885], ["Ca", 0.3812, 0.5893, 0.7982], ["O", 0.6916, 0.8451, 0.9631], ["O", 0.5574, 0.0752, 0.8672], ["O", 0.6424, 0.837, 0.5873], ["Hf", 0.5014, 0.3295, 0.9417], ["Ca", 0.8199, 0.4995, 0.6141], ["Hf", 0.1181, 0.22, 0.8952], ["Ca", 0.8445, 0.3286, 0.9418], ["Hf", 0.9989, 0.3204, 0.6115], ["O", 0.3399, 0.1596, 0.5903], ["Ca", 0.3412, 0.9934, 0.6163], ["O", 0.5877, 0.0055, 0.7407], ["Ca", 0.4668, 0.4659, 0.7261], ["O", 0.4889, 0.5164, 0.5878], ["O", 0.6932, 0.9469, 0.9166], ["Ca", 0.663, 0.6593, 0.6734], ["Hf", 0.8736, 0.0277, 0.9409], ["O", 0.3665, 0.7984, 0.6273], ["Hf", 0.6299, 0.2984, 0.6697], ["O", 0.6199, 0.7855, 0.8001], ["O", 0.843, 0.3265, 0.6365], ["Hf", 0.0236, 0.8139, 0.664], ["Ca", 0.6758, 0.0423, 0.7798], ["Ca", 0.3803, 0.5136, 0.9216], ["Ca", 0.2576, 0.2546, 0.8317], ["Ca", 0.0472, 0.4384, 0.8648], ["O", 0.4068, 0.7638, 0.839], ["Ca", 0.1845, 0.6805, 0.9403], ["O", 0.8325, 0.3929, 0.7467], ["O", 0.9594, 0.2043, 0.92], ["O", 0.6037, 0.5208, 0.9128], ["Ca", 0.0135, 0.0866, 0.772], ["O", 0.3626, 0.1691, 0.9642], ["O", 0.4724, 0.474, 0.962], ["Ca", 0.9945, 0.4891, 0.6669], ["O", 0.1309, 0.3902, 0.8249], ["O", 0.8455, 0.6553, 0.8781], ["O", 0.7746, 0.2958, 0.693], ["Ca", 0.8363, 0.5467, 0.7195], ["O", 0.1743, 0.9729, 0.642], ["O", 0.8294, 0.1478, 0.9653], ["Ca", 0.0551, 0.897, 0.8771], ["O", 0.6328, 0.371, 0.8583], ["O", 0.8362, 0.1713, 0.5886], ["O", 0.8726, 0.4008, 0.8979], ["Ca", 0.6006, 0.2135, 0.7344], ["Ca", 0.817, 0.96, 0.6178], ["Ca", 0.4923, 0.3586, 0.6167], ["O", 0.9696, 0.1998, 0.8659], ["O", 0.4685, 0.6114, 0.7572], ["Ca", 0.948, 0.3028, 0.7252], ["O", 0.9853, 0.6603, 0.6889], ["Hf", 0.9098, 0.9389, 0.7169], ["O", 0.9054, 0.2076, 0.7843], ["O", 0.4969, 0.2736, 0.6978], ["O", 0.1822, 0.8209, 0.5875], ["Ca", 0.3875, 0.8539, 0.879], ["O", 0.1924, 0.1341, 0.8693], ["O", 0.8454, 0.3327, 0.8352], ["O", 0.2059, 0.4233, 0.8915], ["O", 0.3653, 0.679, 0.9637], ["O", 0.7143, 0.0601, 0.8272], ["O", 0.8795, 0.8746, 0.7541], ["Hf", 0.5317, 0.338, 0.7933], ["Hf", 0.4836, 0.6758, 0.604], ["Ca", 0.6931, 0.6774, 0.7687], ["O", 0.0132, 0.017, 0.9648], ["Ca", 0.2856, 0.1387, 0.6743], ["O", 0.4766, 0.3104, 0.7567], ["Ca", 0.8584, 0.4012, 0.7892], ["O", 0.9714, 0.967, 0.911], ["O", 0.639, 0.2229, 0.7941], ["Ca", 0.7356, 0.7578, 0.8992], ["Hf", 0.6064, 0.8527, 0.8342], ["O", 0.0379, 0.6784, 0.6347], ["O", 0.6712, 0.3597, 0.9637], ["Hf", 0.6316, 0.205, 0.8358], ["O", 0.0195, 0.4997, 0.9626], ["Ca", 0.7743, 0.1472, 0.8889], ["Ca", 0.4003, 0.1573, 0.8836], ["Hf", 0.7269, 0.4548, 0.8917], ["Ca", 0.8585, 0.1512, 0.6701], ["O", 0.6755, 0.7651, 0.8583], ["Ca", 0.995, 0.8213, 0.6054], ["O", 0.7474, 0.9091, 0.6963], ["O", 0.678, 0.4725, 0.6518], ["Hf", 0.18, 0.6617, 0.6112], ["O", 0.5205, 0.6567, 0.6402], ["O", 0.7203, 0.5143, 0.7966], ["O", 0.0721, 0.3707, 0.6886], ["O", 0.4004, 0.7391, 0.9143], ["O", 0.1486, 0.3228, 0.5883], ["O", 0.8166, 0.6529, 0.5873], ["Ca", 0.1824, 0.008, 0.9384], ["O", 0.9909, 0.1729, 0.6347], ["Ca", 0.5511, 0.7899, 0.7262], ["Ca", 0.5099, 0.8297, 0.6624], ["Hf", 0.9513, 0.209, 0.8238], ["O", 0.3043, 0.2585, 0.9179], ["O", 0.6516, 0.3192, 0.5905], ["O", 0.4426, 0.1965, 0.8246]]}, "structure_after_r2scan": {"lattice_angstrom": [[9.567, 5.524, 0.0], [-9.567, 5.524, 0.0], [0.0, 0.0, 50.868]], "sites_fractional": [["Ga", 0.9968, 0.4999, 0.5522], ["Ga", 0.1651, 0.8323, 0.5517], ["Ga", 0.9994, 0.0028, 0.5531], ["Ga", 0.1643, 0.3334, 0.5527], ["Ga", 0.3244, 0.6611, 0.5483], ["Ga", 0.3333, 0.1698, 0.5547], ["Ga", 0.4975, 0.504, 0.5523], ["Ga", 0.6669, 0.8359, 0.5516], ["Ga", 0.4982, 0.9996, 0.544], ["Ga", 0.6629, 0.3358, 0.5547], ["Ga", 0.8284, 0.6654, 0.552], ["Ga", 0.8348, 0.1684, 0.5529], ["N", 0.1606, 0.6661, 0.538], ["N", 0.3314, 0.0022, 0.5393], ["N", 0.1675, 0.1676, 0.5399], ["N", 0.3298, 0.4969, 0.5382], ["N", 0.4966, 0.831, 0.5382], ["N", 0.4982, 0.3359, 0.5404], ["N", 0.6635, 0.6692, 0.5388], ["N", 0.8319, 0.0018, 0.5394], ["N", 0.6662, 0.1688, 0.5399], ["N", 0.8295, 0.4973, 0.5395], ["N", 0.9993, 0.8348, 0.5396], ["N", 0.9981, 0.3343, 0.5392], ["Ga", 0.1646, 0.6662, 0.5001], ["Ga", 0.3305, 0.0008, 0.5002], ["Ga", 0.1669, 0.167, 0.5016], ["Ga", 0.3328, 0.4978, 0.5004], ["Ga", 0.5002, 0.8315, 0.4995], ["Ga", 0.4998, 0.3337, 0.5017], ["Ga", 0.6663, 0.6665, 0.5008], ["Ga", 0.8339, 0.0006, 0.5011], ["Ga", 0.6697, 0.1702, 0.5005], ["Ga", 0.8329, 0.4996, 0.5013], ["Ga", 0.9993, 0.8336, 0.5013], ["Ga", 0.0005, 0.334, 0.5011], ["N", 0.0, 0.5, 0.4879], ["N", 0.1667, 0.8333, 0.4879], ["N", 0.0, 0.0, 0.4879], ["N", 0.1667, 0.3333, 0.4879], ["N", 0.3333, 0.6667, 0.4879], ["N", 0.3333, 0.1667, 0.4879], ["N", 0.5, 0.5, 0.4879], ["N", 0.6667, 0.8333, 0.4879], ["N", 0.5, 0.0, 0.4879], ["N", 0.6667, 0.3333, 0.4879], ["N", 0.8333, 0.6667, 0.4879], ["N", 0.8333, 0.1667, 0.4879], ["Ga", 0.0, 0.5, 0.4495], ["Ga", 0.1667, 0.8333, 0.4495], ["Ga", 0.0, 0.0, 0.4495], ["Ga", 0.1667, 0.3333, 0.4495], ["Ga", 0.3333, 0.6667, 0.4495], ["Ga", 0.3333, 0.1667, 0.4495], ["Ga", 0.5, 0.5, 0.4495], ["Ga", 0.6667, 0.8333, 0.4495], ["Ga", 0.5, 0.0, 0.4495], ["Ga", 0.6667, 0.3333, 0.4495], ["Ga", 0.8333, 0.6667, 0.4495], ["Ga", 0.8333, 0.1667, 0.4495], ["N", 0.1667, 0.6667, 0.4369], ["N", 0.3333, 1.0, 0.4369], ["N", 0.1667, 0.1667, 0.4369], ["N", 0.3333, 0.5, 0.4369], ["N", 0.5, 0.8333, 0.4369], ["N", 0.5, 0.3333, 0.4369], ["N", 0.6667, 0.6667, 0.4369], ["N", 0.8333, 1.0, 0.4369], ["N", 0.6667, 0.1667, 0.4369], ["N", 0.8333, 0.5, 0.4369], ["N", 0.0, 0.8333, 0.4369], ["N", 1.0, 0.3333, 0.4369], ["Ga", 0.1667, 0.6667, 0.3984], ["Ga", 0.3333, 1.0, 0.3984], ["Ga", 0.1667, 0.1667, 0.3984], ["Ga", 0.3333, 0.5, 0.3984], ["Ga", 0.5, 0.8333, 0.3984], ["Ga", 0.5, 0.3333, 0.3984], ["Ga", 0.6667, 0.6667, 0.3984], ["Ga", 0.8333, 1.0, 0.3984], ["Ga", 0.6667, 0.1667, 0.3984], ["Ga", 0.8333, 0.5, 0.3984], ["Ga", 0.0, 0.8333, 0.3984], ["Ga", 1.0, 0.3333, 0.3984], ["N", 0.0, 0.5, 0.3858], ["N", 0.1667, 0.8333, 0.3858], ["N", 0.0, 0.0, 0.3858], ["N", 0.1667, 0.3333, 0.3858], ["N", 0.3333, 0.6667, 0.3858], ["N", 0.3333, 0.1667, 0.3858], ["N", 0.5, 0.5, 0.3858], ["N", 0.6667, 0.8333, 0.3858], ["N", 0.5, 0.0, 0.3858], ["N", 0.6667, 0.3333, 0.3858], ["N", 0.8333, 0.6667, 0.3858], ["N", 0.8333, 0.1667, 0.3858], ["Ga", 0.0, 0.5, 0.3473], ["Ga", 0.1667, 0.8333, 0.3473], ["Ga", 0.0, 0.0, 0.3473], ["Ga", 0.1667, 0.3333, 0.3473], ["Ga", 0.3333, 0.6667, 0.3473], ["Ga", 0.3333, 0.1667, 0.3473], ["Ga", 0.5, 0.5, 0.3473], ["Ga", 0.6667, 0.8333, 0.3473], ["Ga", 0.5, 0.0, 0.3473], ["Ga", 0.6667, 0.3333, 0.3473], ["Ga", 0.8333, 0.6667, 0.3473], ["Ga", 0.8333, 0.1667, 0.3473], ["N", 0.1667, 0.6667, 0.3348], ["N", 0.3333, 1.0, 0.3348], ["N", 0.1667, 0.1667, 0.3348], ["N", 0.3333, 0.5, 0.3348], ["N", 0.5, 0.8333, 0.3348], ["N", 0.5, 0.3333, 0.3348], ["N", 0.6667, 0.6667, 0.3348], ["N", 0.8333, 1.0, 0.3348], ["N", 0.6667, 0.1667, 0.3348], ["N", 0.8333, 0.5, 0.3348], ["N", 0.0, 0.8333, 0.3348], ["N", 1.0, 0.3333, 0.3348], ["H", 0.3333, 1.0, 0.3147], ["H", 0.1667, 0.1667, 0.3147], ["H", 0.3333, 0.5, 0.3147], ["H", 0.5, 0.8333, 0.3147], ["H", 0.6667, 0.6667, 0.3147], ["H", 0.6667, 0.1667, 0.3147], ["H", 0.8333, 0.5, 0.3147], ["H", 0.0, 0.8333, 0.3147], ["H", 1.0, 0.3333, 0.3147], ["Ga", 0.0073, 0.5024, 0.9977], ["Ga", 0.1694, 0.8329, 0.9978], ["Ga", 0.0026, 0.0013, 0.9999], ["Ga", 0.1678, 0.3327, 0.0061], ["Ga", 0.3389, 0.6696, 0.9999], ["Ga", 0.3407, 0.1662, 0.999], ["Ga", 0.4958, 0.4937, 0.9966], ["Ga", 0.6727, 0.8348, 0.9998], ["Ga", 0.5013, 0.0005, 0.9982], ["Ga", 0.667, 0.335, 0.9985], ["Ga", 0.8355, 0.6658, 0.0057], ["Ga", 0.832, 0.1626, 0.0003], ["N", 0.1704, 0.6673, 0.0122], ["N", 0.3347, 0.998, 0.0122], ["N", 0.1722, 0.1669, 0.0125], ["N", 0.336, 0.5004, 0.0124], ["N", 0.5066, 0.8359, 0.0126], ["N", 0.5025, 0.3352, 0.0125], ["N", 0.6644, 0.6619, 0.0114], ["N", 0.8367, 0.9991, 0.0134], ["N", 0.6671, 0.1685, 0.0119], ["N", 0.8382, 0.4994, 0.012], ["N", 0.0024, 0.8341, 0.0126], ["N", 0.0001, 0.3325, 0.0126], ["Ga", 0.1672, 0.6671, 0.0502], ["Ga", 0.3339, 0.9994, 0.0503], ["Ga", 0.168, 0.1654, 0.0513], ["Ga", 0.3356, 0.502, 0.0512], ["Ga", 0.501, 0.8347, 0.0506], ["Ga", 0.5004, 0.3337, 0.0503], ["Ga", 0.6644, 0.6658, 0.0508], ["Ga", 0.8335, 0.9998, 0.0511], ["Ga", 0.6655, 0.1664, 0.0503], ["Ga", 0.8337, 0.4978, 0.051], ["Ga", 0.0023, 0.8348, 0.0513], ["Ga", 0.9984, 0.3334, 0.0513], ["N", 0.0, 0.5, 0.0636], ["N", 0.1667, 0.8333, 0.0636], ["N", 0.0, 0.0, 0.0636], ["N", 0.1667, 0.3333, 0.0636], ["N", 0.3333, 0.6667, 0.0636], ["N", 0.3333, 0.1667, 0.0636], ["N", 0.5, 0.5, 0.0636], ["N", 0.6667, 0.8333, 0.0636], ["N", 0.5, 0.0, 0.0636], ["N", 0.6667, 0.3333, 0.0636], ["N", 0.8333, 0.6667, 0.0636], ["N", 0.8333, 0.1667, 0.0636], ["Ga", 0.0, 0.5, 0.1021], ["Ga", 0.1667, 0.8333, 0.1021], ["Ga", 0.0, 0.0, 0.1021], ["Ga", 0.1667, 0.3333, 0.1021], ["Ga", 0.3333, 0.6667, 0.1021], ["Ga", 0.3333, 0.1667, 0.1021], ["Ga", 0.5, 0.5, 0.1021], ["Ga", 0.6667, 0.8333, 0.1021], ["Ga", 0.5, 0.0, 0.1021], ["Ga", 0.6667, 0.3333, 0.1021], ["Ga", 0.8333, 0.6667, 0.1021], ["Ga", 0.8333, 0.1667, 0.1021], ["N", 0.1667, 0.6667, 0.1147], ["N", 0.3333, 1.0, 0.1147], ["N", 0.1667, 0.1667, 0.1147], ["N", 0.3333, 0.5, 0.1147], ["N", 0.5, 0.8333, 0.1147], ["N", 0.5, 0.3333, 0.1147], ["N", 0.6667, 0.6667, 0.1147], ["N", 0.8333, 1.0, 0.1147], ["N", 0.6667, 0.1667, 0.1147], ["N", 0.8333, 0.5, 0.1147], ["N", 0.0, 0.8333, 0.1147], ["N", 1.0, 0.3333, 0.1147], ["Ga", 0.1667, 0.6667, 0.1532], ["Ga", 0.3333, 1.0, 0.1532], ["Ga", 0.1667, 0.1667, 0.1532], ["Ga", 0.3333, 0.5, 0.1532], ["Ga", 0.5, 0.8333, 0.1532], ["Ga", 0.5, 0.3333, 0.1532], ["Ga", 0.6667, 0.6667, 0.1532], ["Ga", 0.8333, 1.0, 0.1532], ["Ga", 0.6667, 0.1667, 0.1532], ["Ga", 0.8333, 0.5, 0.1532], ["Ga", 0.0, 0.8333, 0.1532], ["Ga", 1.0, 0.3333, 0.1532], ["N", 0.0, 0.5, 0.1658], ["N", 0.1667, 0.8333, 0.1658], ["N", 0.0, 0.0, 0.1658], ["N", 0.1667, 0.3333, 0.1658], ["N", 0.3333, 0.6667, 0.1658], ["N", 0.3333, 0.1667, 0.1658], ["N", 0.5, 0.5, 0.1658], ["N", 0.6667, 0.8333, 0.1658], ["N", 0.5, 0.0, 0.1658], ["N", 0.6667, 0.3333, 0.1658], ["N", 0.8333, 0.6667, 0.1658], ["N", 0.8333, 0.1667, 0.1658], ["Ga", 0.0, 0.5, 0.2042], ["Ga", 0.1667, 0.8333, 0.2042], ["Ga", 0.0, 0.0, 0.2042], ["Ga", 0.1667, 0.3333, 0.2042], ["Ga", 0.3333, 0.6667, 0.2042], ["Ga", 0.3333, 0.1667, 0.2042], ["Ga", 0.5, 0.5, 0.2042], ["Ga", 0.6667, 0.8333, 0.2042], ["Ga", 0.5, 0.0, 0.2042], ["Ga", 0.6667, 0.3333, 0.2042], ["Ga", 0.8333, 0.6667, 0.2042], ["Ga", 0.8333, 0.1667, 0.2042], ["N", 0.1667, 0.6667, 0.2168], ["N", 0.3333, 1.0, 0.2168], ["N", 0.1667, 0.1667, 0.2168], ["N", 0.3333, 0.5, 0.2168], ["N", 0.5, 0.8333, 0.2168], ["N", 0.5, 0.3333, 0.2168], ["N", 0.6667, 0.6667, 0.2168], ["N", 0.8333, 1.0, 0.2168], ["N", 0.6667, 0.1667, 0.2168], ["N", 0.8333, 0.5, 0.2168], ["N", 0.0, 0.8333, 0.2168], ["N", 1.0, 0.3333, 0.2168], ["H", 0.3333, 1.0, 0.2369], ["H", 0.1667, 0.1667, 0.2369], ["H", 0.3333, 0.5, 0.2369], ["H", 0.5, 0.8333, 0.2369], ["H", 0.6667, 0.6667, 0.2369], ["H", 0.6667, 0.1667, 0.2369], ["H", 0.8333, 0.5, 0.2369], ["H", 0.0, 0.8333, 0.2369], ["H", 1.0, 0.3333, 0.2369], ["O", 0.8567, 0.8072, 0.6462], ["O", 0.003, 0.9264, 0.6979], ["O", 0.3253, 0.3107, 0.6463], ["Ca", 0.6546, 0.5902, 0.8373], ["O", 0.4366, 0.4303, 0.8156], ["Ca", 0.2801, 0.4678, 0.6656], ["O", 0.0419, 0.1053, 0.8083], ["O", 0.0077, 0.5056, 0.5889], ["O", 0.5036, 0.9841, 0.9624], ["O", 0.9319, 0.1165, 0.7222], ["Ca", 0.1684, 0.1722, 0.615], ["O", 0.2413, 0.9116, 0.8959], ["O", 0.1556, 0.8267, 0.9627], ["Hf", 0.527, 0.8441, 0.9444], ["O", 0.1505, 0.5028, 0.6331], ["Ca", 0.663, 0.1559, 0.6155], ["O", 0.4996, 0.1601, 0.6462], ["O", 0.3095, 0.6492, 0.584], ["O", 0.5835, 0.2609, 0.9109], ["O", 0.7194, 0.675, 0.7235], ["O", 0.6925, 0.0241, 0.6442], ["O", 0.4385, 0.6042, 0.6966], ["O", 0.9941, 0.0035, 0.5888], ["Ca", 0.3624, 0.5768, 0.804], ["O", 0.6906, 0.8419, 0.9633], ["O", 0.5631, 0.0465, 0.8623], ["O", 0.6399, 0.8443, 0.5877], ["Hf", 0.4997, 0.3242, 0.9402], ["Ca", 0.8219, 0.508, 0.6142], ["Hf", 0.1101, 0.2055, 0.8934], ["Ca", 0.8425, 0.3269, 0.9404], ["Hf", 0.9982, 0.3275, 0.6121], ["O", 0.3402, 0.1635, 0.5907], ["Ca", 0.334, 0.9971, 0.6183], ["O", 0.5534, 0.0028, 0.74], ["Ca", 0.4702, 0.4814, 0.7284], ["O", 0.4884, 0.5281, 0.5883], ["O", 0.6918, 0.9457, 0.9176], ["Ca", 0.6457, 0.6567, 0.6728], ["Hf", 0.8727, 0.0278, 0.9407], ["O", 0.3709, 0.809, 0.6259], ["Hf", 0.6418, 0.3094, 0.6695], ["O", 0.6106, 0.7365, 0.8102], ["O", 0.8426, 0.3362, 0.636], ["Hf", 0.0128, 0.8221, 0.6666], ["Ca", 0.6923, 0.0479, 0.7736], ["Ca", 0.3743, 0.502, 0.9193], ["Ca", 0.2444, 0.2308, 0.8298], ["Ca", 0.0439, 0.4285, 0.8638], ["O", 0.3918, 0.7527, 0.8376], ["Ca", 0.1839, 0.676, 0.9404], ["O", 0.8211, 0.4044, 0.7462], ["O", 0.9551, 0.1996, 0.9184], ["O", 0.5953, 0.5088, 0.9117], ["Ca", 0.0063, 0.1055, 0.7655], ["O", 0.3605, 0.1668, 0.9636], ["O", 0.47, 0.4686, 0.9612], ["Ca", 0.9977, 0.4973, 0.6668], ["O", 0.131, 0.3913, 0.8238], ["O", 0.8302, 0.6505, 0.8766], ["O", 0.7919, 0.319, 0.6921], ["Ca", 0.8286, 0.5534, 0.7182], ["O", 0.1723, 0.9813, 0.6462], ["O", 0.8344, 0.1513, 0.965], ["Ca", 0.0475, 0.8822, 0.8773], ["O", 0.6288, 0.3557, 0.8567], ["O", 0.8356, 0.1763, 0.589], ["O", 0.8707, 0.4001, 0.8961], ["Ca", 0.5874, 0.2202, 0.7372], ["Ca", 0.8186, 0.9712, 0.6181], ["Ca", 0.4945, 0.3682, 0.6161], ["O", 0.9659, 0.1899, 0.8632], ["O", 0.4573, 0.6207, 0.7599], ["Ca", 0.9503, 0.3255, 0.7252], ["O", 0.9885, 0.6647, 0.6891], ["Hf", 0.8362, 0.9076, 0.7179], ["O", 0.9181, 0.2361, 0.7804], ["O", 0.5173, 0.3006, 0.6984], ["O", 0.1795, 0.828, 0.5879], ["Ca", 0.3804, 0.837, 0.8788], ["O", 0.1828, 0.1156, 0.8678], ["O", 0.8422, 0.3244, 0.8329], ["O", 0.2009, 0.4094, 0.8897], ["O", 0.3628, 0.678, 0.9644], ["O", 0.712, 0.0526, 0.8195], ["O", 0.8018, 0.9101, 0.7577], ["Hf", 0.525, 0.3388, 0.7946], ["Hf", 0.4793, 0.6868, 0.605], ["Ca", 0.6798, 0.6888, 0.7721], ["O", 0.0121, 0.0148, 0.9645], ["Ca", 0.3098, 0.1604, 0.6737], ["O", 0.4644, 0.3166, 0.7581], ["Ca", 0.852, 0.4127, 0.7885], ["O", 0.9725, 0.9669, 0.9108], ["O", 0.6365, 0.2281, 0.7916], ["Ca", 0.7297, 0.7517, 0.901], ["Hf", 0.5952, 0.8573, 0.8358], ["O", 0.0391, 0.6873, 0.635], ["O", 0.6686, 0.3545, 0.9628], ["Hf", 0.6285, 0.1923, 0.8325], ["O", 0.0167, 0.4959, 0.9624], ["Ca", 0.7705, 0.135, 0.8875], ["Ca", 0.3959, 0.148, 0.8813], ["Hf", 0.7205, 0.4464, 0.8894], ["Ca", 0.8754, 0.1603, 0.6733], ["O", 0.659, 0.7861, 0.8639], ["Ca", 0.9904, 0.8251, 0.607], ["O", 0.6873, 0.8824, 0.6942], ["O", 0.6771, 0.478, 0.6511], ["Hf", 0.1782, 0.6685, 0.6115], ["O", 0.5103, 0.6653, 0.6415], ["O", 0.7095, 0.5177, 0.7975], ["O", 0.0777, 0.3809, 0.6886], ["O", 0.3975, 0.7294, 0.9147], ["O", 0.1454, 0.3261, 0.5883], ["O", 0.8185, 0.6593, 0.587], ["Ca", 0.1815, 0.0057, 0.938], ["O", 0.9939, 0.1823, 0.6353], ["Ca", 0.4996, 0.7813, 0.7281], ["Ca", 0.5202, 0.8542, 0.6626], ["Hf", 0.9505, 0.2122, 0.8199], ["O", 0.3009, 0.2474, 0.9162], ["O", 0.6521, 0.3264, 0.5905], ["O", 0.4363, 0.1812, 0.824]]}, "definitions": "The barrier for holes is the channel's valence edge less the insulator's, and that for electrons is the insulator's conduction edge less the channel's. By our own rule, the glass's valence edge passes over one filled level for every 20 anions, which in oxides usually puts it 0.2 to 0.7 eV under the highest, and with nitrogen can put it further. Its conduction edge passes over up to as many empty levels that are spread over fewer than ten atoms.", "run_times": ["r²SCAN and HSE06 on the channel's crystal (4 atoms): 11 s on 16 vCPUs (Intel Xeon).", "melt, quench and vibrations of the glass with PET-MAD, 6 runs (108 atoms): 1,125 to 1,952 s each on 4 vCPUs (AMD EPYC, Intel Xeon).", "r²SCAN relaxation of the glass in the DFT code, 6 runs (108 atoms): 258 to 905 s each on 16 vCPUs (Intel Xeon).", "levels of the glass in the DFT code, once with HSE06 and twice with dielectric-dependent PBE0, 6 runs (108 atoms): 561 to 1,091 s each on 16 vCPUs (Intel Xeon).", "melt and quench of the insulator on the channel with PET-MAD, 10 runs (292 atoms): 621 to 1,936 s each on 16 vCPUs (AMD EPYC, Intel Xeon).", "r²SCAN relaxation of the stack in the DFT code, 10 runs (382 atoms): 521 to 1,952 s each on 16 vCPUs (Intel Xeon)."]}